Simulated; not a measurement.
{"formula": "LaGdZn6Si3", "space_group": "P-6", "property": "electric field gradients and quadrupole couplings", "method": {"name": "r²SCAN", "program": "dft", "known_error": "In our tests on 74 crystals, none a known magnet or with a U, 83 quadrupole couplings lay typically 10% from the measured ones, but small ones can be far off, and in four salts with nearly degenerate d orbitals Fe's Mössbauer splittings were mostly 1.6 to 3 times too large."}, "notes": ["The gradients are for atoms at rest. Vzz is the tensor's principal value of largest size. A coupling is the size of eQVzz/h, for the isotope's tabulated quadrupole moment Q (Stone, IAEA, INDC(NDS)-0833, 2021). A site's number counts its element's sites in the structure's order.", "Spin–orbit coupling is left out, which can move the gradients at and beside Gd. In our tests it moved some heavy elements' by next to nothing, and Bi's in Bi₂Se₃ by over half.", "The gradient at Gd is less sure than the known error says: in our tests on three metals, Gd's was 0.4 to 1.6 times the measured one.", "The gradients are those of the magnetic state, whose order, uneven filling of the orbitals or slight distortion can give a site a gradient or an asymmetry that the structure's symmetry forbids. Where it makes a site's atoms differ, the largest is given. An NQR line leaves out the hyperfine field of that order, which would split it.", "The remaining notes are on the crystal's structure and ground state.", "r²SCAN can choose the wrong magnetic order in a metal."], "caution": "Some of these results are doubtful; see the notes after them.", "structure": {"cell": {"a": 7.496, "c": 4.059}, "sites": [["La", "1a", 0, 0, 0], ["Gd", "1c", "1/3", "2/3", 0], ["Zn", "3j", 0.4841, 0.1348, 0], ["Zn", "3k", 0.3685, 0.3307, 0.5], ["Si", "3k", 0.0435, 0.3395, 0.5]], "relaxed_in": "r²SCAN", "starting_structure": "a calculated one from the Open Quantum Materials Database"}, "values": {"sites": {"La": {"Vzz_1e21_V_per_m2": -4.33, "asymmetry": 0.0, "Vzz_axis": "along c", "isotope": "139La", "quadrupole_coupling_size_MHz": 21.6, "highest_NQR_line_MHz": 4.62}, "Gd": {"Vzz_1e21_V_per_m2": -3.5, "asymmetry": 0.0, "isotope": "155Gd", "quadrupole_coupling_size_MHz": 107, "highest_NQR_line_MHz": 53.7}, "Zn1": {"Vzz_1e21_V_per_m2": -3.5, "asymmetry": 0.36, "isotope": "67Zn", "quadrupole_coupling_size_MHz": 10.3, "highest_NQR_line_MHz": 3.02}, "Zn2": {"Vzz_1e21_V_per_m2": -2.81, "asymmetry": 0.8, "isotope": "67Zn", "quadrupole_coupling_size_MHz": 8.3, "highest_NQR_line_MHz": 2.27}, "Si": {"Vzz_1e21_V_per_m2": 1.09, "asymmetry": 0.44}}}, "ground_state": {"method": "r²SCAN", "program": "dft", "energy_above_hull_meV_per_atom": 3, "magnetic_order": "antiferromagnetic"}, "notes_on_the_results": {"notes": ["At Gd, Zn1, Zn2 and Si, a coarser mesh of k-points may change the gradient by up to a quarter, or by 0.04 × 10²¹ V/m² where it is small.", "Where the asymmetry is near 1, Vzz's sign and axis say little."]}, "run_times": {"this_property": ["r²SCAN single point with electric field gradients, 2 runs (22 atoms, spin-polarised): 1.9 min (294 k-points) and 2.7 min (600 k-points) on 16 vCPUs (Intel Xeon)."]}}